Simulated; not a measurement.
{"formula": "Sr2Al7Sn", "space_group": "P-4m2", "property": "electric field gradients and quadrupole couplings", "method": {"name": "r²SCAN", "program": "dft", "known_error": "In our tests on 74 crystals, 83 quadrupole couplings of various elements lay typically 10% from the measured ones, and within 25% four times in five, though small ones can be far off."}, "notes": ["The gradients are for atoms at rest. Vzz is the tensor's principal value of largest size. A coupling is the size of eQVzz/h, for the isotope's tabulated quadrupole moment Q (Stone, IAEA, INDC(NDS)-0833, 2021). A site's number counts its element's sites in the structure's order.", "Spin–orbit coupling is left out, which can move the gradients at and beside Sn. In our tests it moved some heavy elements' by next to nothing, and Bi's in Bi₂Se₃ by over half."], "caution": "Some of these results are doubtful; see the notes after them.", "values": {"sites": {"Sr": {"Vzz_1e21_V_per_m2": 1.48, "asymmetry": 0.58, "isotope": "87Sr", "quadrupole_coupling_size_MHz": 10.9, "highest_NQR_line_MHz": 1.77}, "Al1": {"Vzz_1e21_V_per_m2": -1.79, "asymmetry": 0.0, "Vzz_axis": "along c", "isotope": "27Al", "quadrupole_coupling_size_MHz": 6.34, "highest_NQR_line_MHz": 1.9}, "Al2": {"Vzz_1e21_V_per_m2": -1.95, "asymmetry": 0.0, "Vzz_axis": "along c", "isotope": "27Al", "quadrupole_coupling_size_MHz": 6.93, "highest_NQR_line_MHz": 2.08}, "Al3": {"Vzz_1e21_V_per_m2": -2.08, "asymmetry": 0.0, "Vzz_axis": "along c", "isotope": "27Al", "quadrupole_coupling_size_MHz": 7.38, "highest_NQR_line_MHz": 2.21}, "Al4": {"Vzz_1e21_V_per_m2": 1.68, "asymmetry": 0.59, "Vzz_axis": "at right angles to c", "isotope": "27Al", "quadrupole_coupling_size_MHz": 5.96, "highest_NQR_line_MHz": 1.69}, "Al5": {"Vzz_1e21_V_per_m2": -0.53, "asymmetry": 0.09, "Vzz_axis": "along c (towards a neighbouring Al)", "isotope": "27Al", "quadrupole_coupling_size_MHz": 1.89, "highest_NQR_line_MHz": 0.565}, "Sn": {"Vzz_1e21_V_per_m2": -12.0, "asymmetry": 0.0}}}, "structure": {"cell": {"a": 4.597, "c": 11.046}, "sites": [["Sr", "2g", 0, 0.5, 0.2439], ["Al", "1a", 0, 0, 0], ["Al", "1b", 0.5, 0.5, 0], ["Al", "1c", 0.5, 0.5, 0.5], ["Al", "2g", 0, 0.5, 0.6368], ["Al", "2g", 0, 0.5, 0.8719], ["Sn", "1d", 0, 0, 0.5]], "relaxed_in": "r²SCAN", "starting_structure": "a calculated one from the Alexandria database"}, "ground_state": {"method": "r²SCAN", "program": "dft", "energy_above_hull_meV_per_atom": 51, "magnetic_order": "none"}, "notes_on_the_results": {"notes": ["By Löwdin's projections, Al1's p orbital along the axis of Vzz holds 0.80 electrons, and the two across it 0.64 each on average; Al2's p orbital along the axis of Vzz holds 0.81 electrons, and the two across it 0.64 each on average; Al3's p orbital along the axis of Vzz holds 0.80 electrons, and the two across it 0.63 each on average. These counts move charge from anions to cations, so they compare only between sites with like neighbours, and to about 0.03 electron. In our tests an imbalance of under 0.2 electron followed the gradient poorly.", "At Sr and Sn, a coarser mesh of k-points may change the gradient by up to a quarter, or by 0.04 × 10²¹ V/m² where it is small."]}, "run_times": {"this_property": ["r²SCAN single point with electric field gradients (10 atoms, 1,620 k-points): 12 s on 16 vCPUs (AMD EPYC).", "r²SCAN single point with electric field gradients (10 atoms, 784 k-points): 24 s on 4 vCPUs (AMD EPYC).", "r²SCAN single point (10 atoms, 384 k-points): 15 s on 4 vCPUs (AMD EPYC).", "Together these used 5.8 vCPU-minutes."]}}